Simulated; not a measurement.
{"material": "amorphous HfO₂ on AlGaAs₂", "family": "amorphous insulators on silicon, germanium and other cubic channels", "design": {"channel": "AlGaAs2", "host": "Hf", "guest": null, "share": 0.3, "nitrogen": 0}, "what": "one periodic stack of amorphous HfO₂ and AlGaAs₂(001), with two interfaces", "formula": "Al24Ga24Hf42As40O96", "method": "A stack is periodic, with two abrupt interfaces on AlGaAs₂(001), and has no native oxide, interlayer, hydrogen or fixed charge. Both of the channel's faces end in Al and Ga. The insulator has just enough extra anions to take the electrons of the faces' cut bonds. The channel is an unstrained, ordered cell of eight atoms, and not a random alloy. The insulator was melted and quenched between the faces by the learned potential PET-MAD, with every mass set to 25 u, under restraints that keep the channel whole, its back bonds free of anions, the anions apart and the film unpolarised. Then r²SCAN relaxed it for up to about eight steps at one k-point, with the channel's inner planes held, and lined up the two sides by the potentials at their atoms. The insulator's edges are medians over 6 cells of the glass alone, which PET-MAD quenched and r²SCAN relaxed. They are from PBE0 with 1/ε∞ of exact exchange, in one snapshot of PET-MAD's zero-point and 300 K vibrations. The channel's edges are HSE06's at r²SCAN's lattice, with the valence edge raised as spin–orbit coupling raises r²SCAN's. The code is our DFT code, but for the channel's lattice and spin–orbit shift and the glass's ε∞, which are VASP's.", "check_against_measurements": {"summary": "This method failed its check, against internal photoemission from one group on 12 channels and photoemission from seven groups on silicon. Between channels, a change in the insulator's conduction edge over the channel's valence edge was 0.68 eV off (root mean square), where 0.5 was allowed and predicting no change gives 0.70. A change of insulator was 0.69 eV off for electrons, against 0.64, and 0.87 for holes, against 0.92. Without silica, both were about twice as far off as predicting no change. Against internal photoemission, the conduction edges of insulators other than silica lay 0.5 eV too low on silicon, on average, and 0.5 eV too high on germanium. Barriers for holes were 0.7 eV too high on average, and Al₂O₃'s and HfO₂'s on silicon 0.9 to 2.3 eV too high. Nine of the alloy channels weren't compared, SiGe among them. The channel's gap, which the barrier for electrons subtracts, is unchecked, as are the density, the permittivity and the bonds.", "properties": {}}, "caveats": ["The potential feels no long-range field, and it sets where the ions near the interface end up, and so the interface's dipole. Melting eight pairs again in r²SCAN moved their mean barriers by up to 0.7 eV, and the standard errors leave that out.", "A stack has a gap if r²SCAN gives it over 0.3 eV at its one k-point. The others are averaged in, and the mean is unsound if they are the majority.", "By our own rule, a cell is partly crystallised if its cations' strongest Bragg peak is over half a perfect crystal's. Glassy ones have 0.15 to 0.4 of it, and some lie between.", "The hybrid's gaps of these glasses can miss those of real films by about 2 eV either way. Silica's is 9.9 eV against a measured 8.9 (Afanas'ev and Stesmans, 2000)."], "this_stack": {"electron_barrier_ev": 1.509, "hole_barrier_ev": 2.988, "r2scan_gap_at_one_k_point_ev": 1.702}, "mean_of_all_stacks": {"electron_barrier_ev": 1.353, "hole_barrier_ev": 3.142, "percent_with_a_gap": 100.0}, "partly_crystallised": false, "strongest_bragg_peak_of_the_cations": 0.192, "mean_atom_of_the_channel_faces": {"bonds_to_insulator_anions": 2.062, "bonds_to_insulator_cations": 0.188, "bonds_along_the_face": 0.0, "share_with_under_four_bonds": 0.125}, "largest_force_left_ev_angstrom": 0.082, "quench_ps": 13.8, "structure_from_learned_potential": {"lattice_angstrom": [[11.347, 0.0, 0.0], [0.0, 11.347, 0.0], [0.0, 0.0, 29.967]], "sites_fractional": [["Al", 0.9798, 0.0568, 0.5019], ["Ga", 0.2044, 0.2006, 0.4619], ["Al", 0.9581, 0.4643, 0.4598], ["Ga", 0.2754, 0.7679, 0.4715], ["Al", 0.5784, 0.9995, 0.493], ["Ga", 0.7457, 0.2424, 0.4518], ["Al", 0.5198, 0.4987, 0.4891], ["Ga", 0.7433, 0.7053, 0.4784], ["As", 0.1251, 0.3727, 0.4248], ["As", 0.3773, 0.1056, 0.4307], ["As", 0.1219, 0.8866, 0.4343], ["As", 0.3868, 0.6146, 0.4307], ["As", 0.6101, 0.383, 0.4219], ["As", 0.8903, 0.1072, 0.4255], ["As", 0.6277, 0.8602, 0.4336], ["As", 0.8732, 0.6255, 0.4201], ["Al", 0.9985, 0.245, 0.3773], ["Ga", 0.2463, 0.9928, 0.3807], ["Al", 0.0107, 0.7605, 0.3809], ["Ga", 0.2578, 0.5046, 0.3793], ["Al", 0.488, 0.2447, 0.3802], ["Ga", 0.75, 0.9891, 0.3809], ["Al", 0.4976, 0.7463, 0.3811], ["Ga", 0.7432, 0.497, 0.3762], ["As", 0.1246, 0.125, 0.3313], ["As", 0.3754, 0.375, 0.3313], ["As", 0.1246, 0.625, 0.3313], ["As", 0.3754, 0.875, 0.3313], ["As", 0.6246, 0.125, 0.3313], ["As", 0.8754, 0.375, 0.3313], ["As", 0.6246, 0.625, 0.3313], ["As", 0.8754, 0.875, 0.3313], ["Al", 0.0, 0.0, 0.284], ["Ga", 0.25, 0.25, 0.284], ["Al", 0.0, 0.5, 0.284], ["Ga", 0.25, 0.75, 0.284], ["Al", 0.5, 0.0, 0.284], ["Ga", 0.75, 0.25, 0.284], ["Al", 0.5, 0.5, 0.284], ["Ga", 0.75, 0.75, 0.284], ["As", 0.1246, 0.375, 0.2367], ["As", 0.3754, 0.125, 0.2367], ["As", 0.1246, 0.875, 0.2367], ["As", 0.3754, 0.625, 0.2367], ["As", 0.6246, 0.375, 0.2367], ["As", 0.8754, 0.125, 0.2367], ["As", 0.6246, 0.875, 0.2367], ["As", 0.8754, 0.625, 0.2367], ["Al", 0.0, 0.25, 0.1893], ["Ga", 0.25, 0.0, 0.1893], ["Al", 0.0, 0.75, 0.1893], ["Ga", 0.25, 0.5, 0.1893], ["Al", 0.5, 0.25, 0.1893], ["Ga", 0.75, 0.0, 0.1893], ["Al", 0.5, 0.75, 0.1893], ["Ga", 0.75, 0.5, 0.1893], ["As", 0.1246, 0.125, 0.142], ["As", 0.3754, 0.375, 0.142], ["As", 0.1246, 0.625, 0.142], ["As", 0.3754, 0.875, 0.142], ["As", 0.6246, 0.125, 0.142], ["As", 0.8754, 0.375, 0.142], ["As", 0.6246, 0.625, 0.142], ["As", 0.8754, 0.875, 0.142], ["Al", 0.0036, 0.9982, 0.0946], ["Ga", 0.249, 0.2514, 0.0982], ["Al", 0.9988, 0.5029, 0.0936], ["Ga", 0.2518, 0.7478, 0.0896], ["Al", 0.5023, 0.9962, 0.0967], ["Ga", 0.7485, 0.2552, 0.0945], ["Al", 0.4951, 0.5102, 0.0948], ["Ga", 0.7484, 0.7492, 0.0944], ["As", 0.1271, 0.3722, 0.0508], ["As", 0.3813, 0.1296, 0.0554], ["As", 0.1213, 0.876, 0.0412], ["As", 0.3865, 0.6288, 0.0389], ["As", 0.6219, 0.3893, 0.0499], ["As", 0.8857, 0.1359, 0.049], ["As", 0.6133, 0.8682, 0.0459], ["As", 0.8779, 0.634, 0.0441], ["Al", 0.0361, 0.2341, 0.9987], ["Ga", 0.2439, 0.0299, 0.0069], ["Al", 0.9562, 0.7892, 0.9931], ["Ga", 0.2727, 0.4648, 0.0028], ["Al", 0.4822, 0.2706, 0.0075], ["Ga", 0.773, 0.9814, 0.0177], ["Al", 0.5253, 0.7425, 0.9833], ["Ga", 0.73, 0.527, 0.0012], ["O", 0.7979, 0.7488, 0.5359], ["Hf", 0.0986, 0.2605, 0.5738], ["O", 0.8332, 0.537, 0.8075], ["O", 0.0358, 0.9281, 0.7045], ["O", 0.4298, 0.6968, 0.679], ["O", 0.5828, 0.2249, 0.9681], ["O", 0.0925, 0.3008, 0.8194], ["O", 0.5024, 0.8466, 0.9396], ["Hf", 0.267, 0.1505, 0.6456], ["O", 0.9803, 0.9904, 0.8691], ["O", 0.7676, 0.5185, 0.5965], ["Hf", 0.744, 0.0895, 0.7433], ["O", 0.6591, 0.944, 0.5415], ["O", 0.1039, 0.8487, 0.7785], ["O", 0.3221, 0.8405, 0.8374], ["Hf", 0.0931, 0.1395, 0.8547], ["O", 0.0783, 0.4191, 0.7301], ["Hf", 0.9272, 0.8364, 0.7529], ["O", 0.9111, 0.4899, 0.6788], ["O", 0.8789, 0.7821, 0.8166], ["O", 0.8629, 0.0071, 0.7872], ["O", 0.5436, 0.3014, 0.7974], ["O", 0.0995, 0.1629, 0.5106], ["O", 0.4114, 0.0948, 0.7822], ["O", 0.1135, 0.0948, 0.7891], ["Hf", 0.6043, 0.8313, 0.8825], ["O", 0.98, 0.6743, 0.7368], ["O", 0.4514, 0.3546, 0.5074], ["O", 0.6271, 0.1313, 0.5943], ["Hf", 0.3823, 0.7186, 0.5623], ["O", 0.1242, 0.5474, 0.8018], ["Hf", 0.8188, 0.0747, 0.8475], ["O", 0.8595, 0.0511, 0.6194], ["O", 0.344, 0.0352, 0.9559], ["O", 0.7312, 0.3825, 0.8709], ["O", 0.9574, 0.5343, 0.5147], ["O", 0.5828, 0.7863, 0.8168], ["Hf", 0.7315, 0.4688, 0.6658], ["O", 0.1918, 0.5365, 0.9593], ["O", 0.5568, 0.4236, 0.6644], ["O", 0.3579, 0.3267, 0.9764], ["O", 0.8994, 0.3405, 0.7757], ["O", 0.7581, 0.7442, 0.7443], ["O", 0.6688, 0.1475, 0.8784], ["O", 0.2727, 0.9916, 0.679], ["O", 0.6814, 0.6478, 0.6597], ["O", 0.6706, 0.5569, 0.5074], ["O", 0.8515, 0.362, 0.4778], ["O", 0.6104, 0.5394, 0.8226], ["Hf", 0.4119, 0.5295, 0.6746], ["Hf", 0.3421, 0.9195, 0.9015], ["O", 0.9016, 0.1654, 0.7159], ["O", 0.4417, 0.2075, 0.8855], ["Hf", 0.2499, 0.4712, 0.7595], ["O", 0.3405, 0.5345, 0.6121], ["O", 0.9246, 0.3264, 0.5724], ["Hf", 0.7974, 0.2013, 0.5888], ["O", 0.3815, 0.2581, 0.6789], ["O", 0.4953, 0.9678, 0.8609], ["Hf", 0.0867, 0.4922, 0.6627], ["Hf", 0.2984, 0.1962, 0.9287], ["O", 0.7366, 0.1974, 0.8003], ["O", 0.6981, 0.3083, 0.5452], ["Hf", 0.198, 0.7262, 0.8129], ["O", 0.5945, 0.1777, 0.713], ["Hf", 0.5481, 0.1381, 0.8263], ["Hf", 0.15, 0.6666, 0.9207], ["O", 0.4302, 0.0902, 0.6269], ["O", 0.326, 0.8746, 0.7459], ["O", 0.2383, 0.5414, 0.6958], ["O", 0.2582, 0.5986, 0.872], ["Hf", 0.8971, 0.3708, 0.9062], ["Hf", 0.0516, 0.2505, 0.7547], ["O", 0.5452, 0.8631, 0.7279], ["Hf", 0.466, 0.9051, 0.7882], ["O", 0.342, 0.6276, 0.7889], ["O", 0.1711, 0.2793, 0.8963], ["Hf", 0.5418, 0.2205, 0.5367], ["O", 0.7598, 0.9261, 0.8807], ["O", 0.0802, 0.7491, 0.8629], ["Hf", 0.1607, 0.4337, 0.8562], ["Hf", 0.4245, 0.2612, 0.7459], ["O", 0.5519, 0.752, 0.5783], ["Hf", 0.9793, 0.0658, 0.6694], ["O", 0.7352, 0.293, 0.6439], ["O", 0.5124, 0.4438, 0.8981], ["O", 0.175, 0.423, 0.5463], ["O", 0.1561, 0.1521, 0.9783], ["O", 0.2751, 0.241, 0.5826], ["O", 0.7841, 0.824, 0.6196], ["Hf", 0.0974, 0.5791, 0.5506], ["Hf", 0.1803, 0.9816, 0.7403], ["O", 0.4675, 0.0582, 0.5316], ["Hf", 0.5889, 0.2842, 0.9084], ["O", 0.2521, 0.2906, 0.7555], ["O", 0.7688, 0.4657, 0.9447], ["O", 0.1283, 0.1454, 0.7023], ["Hf", 0.803, 0.4443, 0.5364], ["O", 0.5714, 0.9128, 0.6497], ["O", 0.3239, 0.4165, 0.8268], ["O", 0.5143, 0.6679, 0.8871], ["O", 0.0923, 0.1191, 0.6165], ["O", 0.9767, 0.9201, 0.5294], ["O", 0.804, 0.945, 0.7058], ["Hf", 0.4096, 0.868, 0.6796], ["Hf", 0.8298, 0.9271, 0.5632], ["Hf", 0.729, 0.6806, 0.8054], ["O", 0.637, 0.1452, 0.4851], ["O", 0.9864, 0.7373, 0.9393], ["O", 0.2145, 0.6904, 0.5295], ["O", 0.1207, 0.3453, 0.6346], ["O", 0.9232, 0.2093, 0.8719], ["O", 0.4885, 0.3197, 0.5918], ["Hf", 0.4285, 0.5545, 0.8418], ["O", 0.7361, 0.4636, 0.7345], ["Hf", 0.724, 0.3836, 0.7976], ["O", 0.6242, 0.011, 0.7894], ["Hf", 0.9202, 0.823, 0.8799], ["O", 0.8552, 0.8958, 0.9787], ["Hf", 0.5526, 0.2338, 0.6481], ["Hf", 0.7066, 0.6864, 0.59], ["Hf", 0.6535, 0.5529, 0.9005], ["O", 0.6264, 0.6303, 0.9672], ["O", 0.2352, 0.0604, 0.8828], ["O", 0.0656, 0.6052, 0.6124], ["Hf", 0.5141, 0.9611, 0.5882], ["Hf", 0.6888, 0.8161, 0.6862], ["O", 0.9464, 0.2993, 0.9606], ["O", 0.8566, 0.1036, 0.5361], ["O", 0.4202, 0.4431, 0.7368], ["O", 0.4352, 0.5591, 0.5348], ["Hf", 0.3551, 0.4106, 0.565], ["O", 0.2506, 0.8016, 0.934], ["O", 0.3953, 0.8205, 0.5108], ["O", 0.0182, 0.4889, 0.8917], ["O", 0.37, 0.8573, 0.6084], ["Hf", 0.9235, 0.51, 0.7485], ["O", 0.7477, 0.7002, 0.8791]]}, "structure_after_r2scan": {"lattice_angstrom": [[11.347, 0.0, 0.0], [0.0, 11.347, 0.0], [0.0, 0.0, 29.967]], "sites_fractional": [["Al", 0.9751, 0.057, 0.5011], ["Ga", 0.2041, 0.1986, 0.4625], ["Al", 0.9571, 0.4635, 0.459], ["Ga", 0.2766, 0.7682, 0.4719], ["Al", 0.5735, 0.9982, 0.4918], ["Ga", 0.744, 0.2412, 0.4522], ["Al", 0.516, 0.4969, 0.4865], ["Ga", 0.7406, 0.7029, 0.4777], ["As", 0.1263, 0.3719, 0.4252], ["As", 0.3753, 0.1046, 0.4302], ["As", 0.1236, 0.8857, 0.4345], ["As", 0.3847, 0.6158, 0.4299], ["As", 0.6095, 0.3807, 0.4213], ["As", 0.888, 0.1079, 0.425], ["As", 0.6283, 0.8584, 0.4331], ["As", 0.8727, 0.6261, 0.4199], ["Al", 0.9982, 0.2453, 0.3774], ["Ga", 0.2454, 0.9929, 0.3802], ["Al", 0.0107, 0.76, 0.3811], ["Ga", 0.2566, 0.5038, 0.3791], ["Al", 0.4863, 0.2433, 0.38], ["Ga", 0.7488, 0.9885, 0.3809], ["Al", 0.4974, 0.7466, 0.3807], ["Ga", 0.7431, 0.497, 0.3764], ["As", 0.1246, 0.125, 0.3313], ["As", 0.3754, 0.375, 0.3313], ["As", 0.1246, 0.625, 0.3313], ["As", 0.3754, 0.875, 0.3313], ["As", 0.6246, 0.125, 0.3313], ["As", 0.8754, 0.375, 0.3313], ["As", 0.6246, 0.625, 0.3313], ["As", 0.8754, 0.875, 0.3313], ["Al", 0.0, 0.0, 0.284], ["Ga", 0.25, 0.25, 0.284], ["Al", 0.0, 0.5, 0.284], ["Ga", 0.25, 0.75, 0.284], ["Al", 0.5, 0.0, 0.284], ["Ga", 0.75, 0.25, 0.284], ["Al", 0.5, 0.5, 0.284], ["Ga", 0.75, 0.75, 0.284], ["As", 0.1246, 0.375, 0.2367], ["As", 0.3754, 0.125, 0.2367], ["As", 0.1246, 0.875, 0.2367], ["As", 0.3754, 0.625, 0.2367], ["As", 0.6246, 0.375, 0.2367], ["As", 0.8754, 0.125, 0.2367], ["As", 0.6246, 0.875, 0.2367], ["As", 0.8754, 0.625, 0.2367], ["Al", 0.0, 0.25, 0.1893], ["Ga", 0.25, 0.0, 0.1893], ["Al", 0.0, 0.75, 0.1893], ["Ga", 0.25, 0.5, 0.1893], ["Al", 0.5, 0.25, 0.1893], ["Ga", 0.75, 0.0, 0.1893], ["Al", 0.5, 0.75, 0.1893], ["Ga", 0.75, 0.5, 0.1893], ["As", 0.1246, 0.125, 0.142], ["As", 0.3754, 0.375, 0.142], ["As", 0.1246, 0.625, 0.142], ["As", 0.3754, 0.875, 0.142], ["As", 0.6246, 0.125, 0.142], ["As", 0.8754, 0.375, 0.142], ["As", 0.6246, 0.625, 0.142], ["As", 0.8754, 0.875, 0.142], ["Al", 0.0025, 0.9983, 0.0941], ["Ga", 0.2475, 0.2529, 0.0979], ["Al", 0.9981, 0.5035, 0.0931], ["Ga", 0.2503, 0.7484, 0.0898], ["Al", 0.5007, 0.9974, 0.0962], ["Ga", 0.7479, 0.2553, 0.0949], ["Al", 0.494, 0.511, 0.0944], ["Ga", 0.7484, 0.7493, 0.0942], ["As", 0.1256, 0.3727, 0.0494], ["As", 0.3785, 0.1302, 0.0544], ["As", 0.119, 0.8753, 0.0401], ["As", 0.3837, 0.6295, 0.0379], ["As", 0.6203, 0.3882, 0.0497], ["As", 0.884, 0.1366, 0.0484], ["As", 0.6122, 0.8683, 0.0455], ["As", 0.8756, 0.6334, 0.0428], ["Al", 0.0328, 0.2339, 0.9979], ["Ga", 0.2408, 0.0308, 0.006], ["Al", 0.9519, 0.7907, 0.9924], ["Ga", 0.2698, 0.4665, 0.001], ["Al", 0.4802, 0.2707, 0.007], ["Ga", 0.7698, 0.9837, 0.0164], ["Al", 0.5238, 0.7441, 0.9834], ["Ga", 0.725, 0.5262, 0.0008], ["O", 0.7933, 0.7477, 0.5352], ["Hf", 0.0942, 0.2627, 0.5729], ["O", 0.8274, 0.5395, 0.8051], ["O", 0.0312, 0.9295, 0.7037], ["O", 0.4274, 0.6984, 0.6794], ["O", 0.5806, 0.2241, 0.9675], ["O", 0.0911, 0.3036, 0.818], ["O", 0.5013, 0.8467, 0.939], ["Hf", 0.2626, 0.15, 0.6445], ["O", 0.9765, 0.9915, 0.8676], ["O", 0.7612, 0.5174, 0.5949], ["Hf", 0.739, 0.0908, 0.7424], ["O", 0.6535, 0.942, 0.5402], ["O", 0.1009, 0.8483, 0.7769], ["O", 0.3181, 0.8411, 0.8366], ["Hf", 0.0903, 0.1418, 0.8538], ["O", 0.0733, 0.4208, 0.7288], ["Hf", 0.9236, 0.8368, 0.7519], ["O", 0.9051, 0.49, 0.6771], ["O", 0.8762, 0.783, 0.8155], ["O", 0.8581, 0.0079, 0.7858], ["O", 0.5399, 0.3027, 0.7961], ["O", 0.094, 0.1632, 0.5098], ["O", 0.4072, 0.0974, 0.7813], ["O", 0.1067, 0.0958, 0.7881], ["Hf", 0.6006, 0.8335, 0.8818], ["O", 0.975, 0.6751, 0.7343], ["O", 0.4455, 0.3524, 0.5055], ["O", 0.6216, 0.1319, 0.5925], ["Hf", 0.3793, 0.713, 0.5626], ["O", 0.1205, 0.5493, 0.8005], ["Hf", 0.8149, 0.0756, 0.8464], ["O", 0.856, 0.0522, 0.6179], ["O", 0.342, 0.0368, 0.9548], ["O", 0.7276, 0.3848, 0.869], ["O", 0.9541, 0.5338, 0.5137], ["O", 0.5777, 0.7875, 0.8157], ["Hf", 0.7259, 0.4686, 0.6646], ["O", 0.1893, 0.535, 0.9564], ["O", 0.5508, 0.4245, 0.6626], ["O", 0.357, 0.3277, 0.975], ["O", 0.8958, 0.342, 0.7746], ["O", 0.7534, 0.7466, 0.7434], ["O", 0.666, 0.1506, 0.8771], ["O", 0.2673, 0.9916, 0.6777], ["O", 0.6779, 0.6482, 0.6594], ["O", 0.667, 0.5542, 0.5043], ["O", 0.8503, 0.3616, 0.4762], ["O", 0.6051, 0.5414, 0.8206], ["Hf", 0.4077, 0.5318, 0.6736], ["Hf", 0.3392, 0.9223, 0.9007], ["O", 0.8956, 0.168, 0.7146], ["O", 0.4392, 0.209, 0.8851], ["Hf", 0.2454, 0.4721, 0.7584], ["O", 0.3428, 0.5399, 0.6096], ["O", 0.9191, 0.3243, 0.571], ["Hf", 0.792, 0.2007, 0.5872], ["O", 0.377, 0.2574, 0.6776], ["O", 0.4912, 0.9688, 0.86], ["Hf", 0.0805, 0.4961, 0.6619], ["Hf", 0.2948, 0.1977, 0.9284], ["O", 0.7332, 0.1988, 0.7986], ["O", 0.6947, 0.307, 0.5419], ["Hf", 0.1941, 0.7268, 0.8123], ["O", 0.5897, 0.1787, 0.7116], ["Hf", 0.5421, 0.1407, 0.826], ["Hf", 0.1479, 0.6706, 0.9203], ["O", 0.4245, 0.0894, 0.6249], ["O", 0.3226, 0.8775, 0.745], ["O", 0.2348, 0.5407, 0.6939], ["O", 0.2535, 0.6014, 0.8705], ["Hf", 0.8916, 0.3698, 0.9055], ["Hf", 0.0481, 0.2528, 0.7538], ["O", 0.5427, 0.8695, 0.7267], ["Hf", 0.4622, 0.9063, 0.7874], ["O", 0.3386, 0.6297, 0.7873], ["O", 0.1693, 0.2812, 0.895], ["Hf", 0.5376, 0.22, 0.5352], ["O", 0.7564, 0.9269, 0.879], ["O", 0.0761, 0.7497, 0.8621], ["Hf", 0.1566, 0.4354, 0.8558], ["Hf", 0.4203, 0.2627, 0.7447], ["O", 0.5487, 0.7462, 0.5774], ["Hf", 0.9734, 0.0674, 0.669], ["O", 0.729, 0.2937, 0.6418], ["O", 0.5091, 0.4443, 0.8966], ["O", 0.1715, 0.4245, 0.5449], ["O", 0.1525, 0.1521, 0.9768], ["O", 0.2702, 0.2429, 0.582], ["O", 0.7821, 0.8243, 0.6192], ["Hf", 0.0938, 0.58, 0.5492], ["Hf", 0.1757, 0.9832, 0.7394], ["O", 0.4624, 0.0577, 0.53], ["Hf", 0.5867, 0.2856, 0.9085], ["O", 0.2477, 0.2918, 0.7535], ["O", 0.7596, 0.4605, 0.9441], ["O", 0.1231, 0.1462, 0.7014], ["Hf", 0.7984, 0.4445, 0.5348], ["O", 0.5675, 0.9125, 0.6477], ["O", 0.3193, 0.4188, 0.8252], ["O", 0.5102, 0.6693, 0.8859], ["O", 0.0871, 0.1229, 0.6161], ["O", 0.9712, 0.9195, 0.5278], ["O", 0.8, 0.9475, 0.7042], ["Hf", 0.4063, 0.8694, 0.6789], ["Hf", 0.8252, 0.9267, 0.5622], ["Hf", 0.725, 0.683, 0.8047], ["O", 0.631, 0.1435, 0.483], ["O", 0.9841, 0.7396, 0.9385], ["O", 0.2124, 0.6884, 0.5278], ["O", 0.1143, 0.3517, 0.6329], ["O", 0.9202, 0.2113, 0.8699], ["O", 0.4839, 0.32, 0.5902], ["Hf", 0.4249, 0.5567, 0.8404], ["O", 0.73, 0.462, 0.733], ["Hf", 0.7189, 0.3844, 0.7967], ["O", 0.6196, 0.0137, 0.7893], ["Hf", 0.9168, 0.8241, 0.8791], ["O", 0.8516, 0.8973, 0.9774], ["Hf", 0.5477, 0.2345, 0.6464], ["Hf", 0.7043, 0.6866, 0.5902], ["Hf", 0.6481, 0.5548, 0.9002], ["O", 0.6238, 0.6317, 0.9664], ["O", 0.2315, 0.0617, 0.8816], ["O", 0.0637, 0.6069, 0.6108], ["Hf", 0.5061, 0.9587, 0.5863], ["Hf", 0.6851, 0.8184, 0.6851], ["O", 0.9436, 0.2981, 0.9593], ["O", 0.8486, 0.1018, 0.5339], ["O", 0.4157, 0.4441, 0.7354], ["O", 0.4324, 0.5574, 0.532], ["Hf", 0.3522, 0.4109, 0.5631], ["O", 0.2488, 0.8039, 0.9333], ["O", 0.3958, 0.8188, 0.5115], ["O", 0.0101, 0.487, 0.8895], ["O", 0.3663, 0.8541, 0.6079], ["Hf", 0.9174, 0.5107, 0.7469], ["O", 0.7426, 0.7012, 0.8777]]}, "definitions": "The barrier for holes is the channel's valence edge less the insulator's, and that for electrons is the insulator's conduction edge less the channel's. By our own rule, the glass's valence edge passes over one filled level for every 20 anions, which in oxides usually puts it 0.2 to 0.7 eV under the highest, and with nitrogen can put it further. Its conduction edge passes over up to as many empty levels that are spread over fewer than ten atoms.", "run_times": ["r²SCAN and HSE06 on the channel's crystal in our DFT code (8 atoms): 41 s on 16 vCPUs (AMD EPYC).", "melt, quench and vibrations of the glass with PET-MAD, 6 runs (99 atoms): 858 to 1,550 s each on 4 vCPUs (AMD EPYC, Intel Xeon).", "r²SCAN relaxation of the glass in our DFT code, 6 runs (99 atoms): 121 to 575 s each on 16 vCPUs (AMD EPYC, Intel Xeon).", "levels of the glass in our DFT code, once with HSE06 and twice with dielectric-dependent PBE0, 6 runs (99 atoms): 457 to 883 s each on 16 vCPUs (AMD EPYC, Intel Xeon).", "melt and quench of the insulator on the channel with PET-MAD, 10 runs (226 atoms): 554 to 1,288 s each on 16 vCPUs (AMD EPYC, Intel Xeon).", "r²SCAN relaxation of the stack in our DFT code, 10 runs (226 atoms): 260 to 471 s each on 16 vCPUs (AMD EPYC, Intel Xeon)."]}